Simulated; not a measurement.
{"film": "amorphous In–Ga oxide (In:Ga = 1:5)", "defect": "one H in an oxygen vacancy", "method": "Plane-wave PAW DFT in VASP 6.6.1, with the potentials In_d, Ga_d_GW, Zn, O and H, at 450 eV, in a periodic amorphous cell of about 72 metal atoms, made self-consistent at the one k-point (¼, ¼, ¼). Each run begins with a rough one in PBEsol, which in a charged cell gives a BRMIX warning, as it starts from neutral atoms. Every run is a single point at a structure that r²SCAN relaxed in our DFT code, in a cell that a learned potential had quenched. A defect's structure is a minimum from a search about one site. It needn't be the lowest there, nor its charge the stable one. The cell has one defect for about 100 O, and a uniform background cancels any charge. Its O are matched to the perfect film's by the least movement, which also names any vacant site, and a distance from the defect is from the nearest of that site and its H. r²SCAN and LAK are meta-GGAs, and HSE06 is a screened hybrid. A quadrupole coupling, as NMR sees it, is C_Q = eQV_zz/h, where V_zz is the largest principal value in size of the electric field gradient at the nucleus, with the atoms at rest and no spin. η is that tensor's asymmetry, from 0 to 1, and near 1 the sign of C_Q means little. Q is 2.85783 for ²H, −25.58 for ¹⁷O, 772 for ¹¹⁵In, 107 for ⁷¹Ga and 122 for ⁶⁷Zn, in mb (Pyykkö, Mol. Phys. 116, 1328, 2018), the last good to 8%. The cores are frozen, so their polarisation is left out. The atoms described are any H, any hydroxyl's O, the nearest metal to any H on metal and, where electrons are trapped, the nearby metal or pair of metals whose spheres gain most s electrons in r²SCAN. Beside an H, those must also match the metals that hold the electrons in our DFT code. If that leaves no O or no metal, the most changed one is added, which is that within 4 Å whose 1s level the defect moves most, up or down. In, Ga and Zn count as bonded to O within 2.65, 2.35 and 2.5 Å, and to H within 2.45, 2.2 and 2.25, and H to O within 1.3.", "film's_making": "The film is modelled by 8 cubic, periodic and stoichiometric cells of 180 atoms, with no surface and no hydrogen of their own. A learned potential cooled each from a melt, at 10 K/ps from 1,900 to 700 K, at no pressure. r²SCAN relaxed the cells to zero pressure, though a cube keeps a shear stress of about 1 GPa, and aged them: it put a vacancy (neutral, and +2) or a proton at each O, or a hydride beside each metal atom, relaxed, undid that and relaxed again, and kept any form that was over 0.04 eV lower with no O–O or metal–metal bond. A wider search can still find lower ones. A sputtered or ALD film isn't made so, and its structure may differ.", "known_errors": "Against PySCF's r²SCAN with all electrons in 11 small molecules, the gradients at In, Ga and Zn were on average 10 to 12% too small with the usual potentials, and 2 to 4% with semicore ones, which free the next s and p shells. With either they were about 4% too small at O, and 3% too large at H. In four cells of amorphous InGaZnO₄, semicore potentials raised In's by 10%, Ga's by 9% and Zn's by 4%. No value here is corrected for that. In five defects' cells with the usual potentials, a cutoff of 600 eV or four k-points moved an element's in r²SCAN by under 1% on average. No larger cell was tried, and no second code has repeated a film.", "lab_check": "Against seven measured couplings of Zn, Ga and O in crystalline oxides and hydroxides, r²SCAN's median miss was 20%, which misses our bar of 15%, LAK's 20% and HSE06's 18%. r²SCAN's were 20 to 26% too small at three Ga, 43% at the one Zn, and up to 17% too large at three O. With semicore potentials, which we tried afterwards, its median miss was 18%. We found none at In or H, or in a film.", "series": "Quadrupole couplings: single H atoms in oxygen vacancies in amorphous In–Ga oxide (In:Ga = 1:5)", "cell": {"name": "cell 5, site 119", "atoms_with_no_defect": "In12 Ga60 O108", "side_Å": 12.96, "film's_density_g/cm³": 5.5}, "charge": "+1", "hydrogen_is": "H on metal", "metals_about_the_vacant_site_in_the_perfect_film": "InGa2", "atoms_within_4_Å_of_the_defect_or_described_below,_by_their_numbers_in_this_cell,_xyz_in_Å": "the vacant site: -0.19 0.26 -0.06; H 179: 0.00 0.00 0.00; Ga 69: 1.49 -0.10 0.63; Ga 51: -1.07 1.93 -0.89; In 6: -1.75 -0.59 1.17; O 137: -2.45 0.52 -0.58; O 158: -0.20 -1.41 2.35; O 130: 0.54 2.68 -1.23; O 113: 1.52 0.85 2.24; O 94: 2.71 0.81 -0.46; O 107: -1.22 1.08 2.55; O 161: 2.54 -1.58 0.44; O 117: 0.78 0.40 -3.06; O 122: -1.93 2.93 0.47; O 109: -2.39 -2.33 0.06; Ga 28: 0.18 0.11 3.48; O 128: -1.29 -2.10 -2.59; Ga 65: -0.57 -0.69 -3.56; Ga 61: -1.27 2.91 2.25; In 8: 2.34 1.99 -2.14; O 138: 0.96 -3.35 -1.32; O 172: -1.84 2.72 -2.37; In 11: -3.13 -1.44 -1.70", "nuclei": [{"nucleus": "²H of atom 179", "is": "an H on metal", "neighbours_(and_how_many_O_each_metal_has)": "Ga at 1.62 Å (3 O), In at 2.19 Å (5 O); nearest O at 2.57 and 2.75 Å", "C_Q_MHz": {"r²SCAN": 0.067, "LAK": 0.069, "HSE06": 0.068}, "η": {"r²SCAN": 0.24, "LAK": 0.24, "HSE06": 0.24}}, {"nucleus": "¹⁷O of atom 137", "is": "the most changed O within 4 Å", "neighbours_(and_how_many_O_each_metal_has)": "Ga at 1.93 Å (4 O), Ga at 1.99 Å (4 O), In at 2.19 Å (5 O), In at 2.36 Å (6 O)", "from_the_defect_Å": 2.33, "in_the_perfect_film": "Ga at 1.81 Å (4 O), In at 2.15 Å (6 O), In at 2.15 Å (6 O)", "moved_from_there_Å": 0.39, "in_the_perfect_film_in_r²SCAN": {"C_Q_MHz": 3.85, "η": 0.97}, "C_Q_MHz": {"r²SCAN": 3.34, "LAK": 3.21, "HSE06": 3.43}, "η": {"r²SCAN": 0.52, "LAK": 0.57, "HSE06": 0.49}}, {"nucleus": "⁷¹Ga of atom 69", "is": "the nearest metal to an H on metal", "neighbours": "O at 1.84, 1.87 and 1.87 Å; H at 1.62 Å; nearest metal Ga at 2.78 Å", "from_the_defect_Å": 1.62, "in_the_perfect_film": "O at 1.83, 1.85, 1.87 and 1.88 Å; nearest metal Ga at 2.76 Å", "moved_from_there_Å": 0.07, "in_the_perfect_film_in_r²SCAN": {"C_Q_MHz": -16.2, "η": 0.77}, "C_Q_MHz": {"r²SCAN": -13.1, "LAK": -13.1, "HSE06": -13.6}, "η": {"r²SCAN": 0.85, "LAK": 0.84, "HSE06": 0.81}}], "other_atoms_within_4_Å": {"columns": "the atom (and its neighbours), its distance from the defect in Å, C_Q in MHz in the perfect film in r²SCAN, the same here in r²SCAN, LAK and HSE06, and η here in r²SCAN", "rows": ["Ga 51 (4 O) 2.06 20.1 -23.1 -23.3 -24.4 0.96", "In 6 (5 O and 1 H, was 6 O) 2.16 185 -137 -136 -145 0.94", "O 158 (InGa2) 2.74 4.11 4.09 3.80 4.28 0.49", "O 130 (In2Ga) 2.78 -3.16 -5.44 -5.23 -5.52 0.48", "O 113 (Ga3) 2.84 6.64 6.63 6.26 6.82 0.17", "O 94 (InGa2) 2.86 4.66 4.62 4.34 4.82 0.33", "O 107 (InGa2) 2.93 4.04 4.85 4.55 5.03 0.48", "O 161 (Ga3) 3.03 -4.57 -4.52 -4.28 -4.67 0.92", "O 117 (InGa2) 3.15 5.60 -5.49 -5.17 5.68 0.98", "O 122 (Ga3) 3.23 5.26 5.25 4.97 5.44 0.33", "O 109 (In2Ga) 3.34 5.74 6.25 5.85 6.50 0.35", "Ga 28 (5 O) 3.49 16.4 18.1 18.4 18.6 0.39", "O 128 (InGa2) 3.58 6.22 6.11 5.69 6.35 0.35", "Ga 65 (4 O) 3.64 29.3 32.0 32.3 33.0 0.69", "Ga 61 (4 O) 3.68 -10.2 12.7 12.7 13.1 0.66", "In 8 (6 O) 3.70 243 236 234 245 0.63", "O 138 (Ga3) 3.73 5.46 5.36 4.99 5.52 0.53", "O 172 (InGa2) 3.75 4.13 3.79 3.56 3.93 0.52", "In 11 (6 O) 3.77 224 340 334 357 0.55"]}, "run_times": ["r²SCAN ground state, with core levels and field gradients, in VASP, 2 runs (180 atoms): 736 to 891 s each on 16 vCPUs (AMD EPYC).", "LAK ground state, with core levels and field gradients, in VASP (180 atoms): 947 s on 16 vCPUs (Intel Xeon).", "HSE06 ground state, with core levels and field gradients, in VASP (180 atoms): 3,623 s on 16 vCPUs (AMD EPYC)."]}